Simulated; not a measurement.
{"formula": "NaPbInCl6", "space_group": "P-31c", "property": "orbital make-up of the electronic states", "method": {"name": "r²SCAN+rVV10, with Löwdin's projections of the states", "program": "our DFT code", "known_error": "In our tests on 61 crystals, our DFT code and VASP agreed within 0.05 eV on a centre and 1 point on a share nine times in ten, but another choice of orbitals often changes a share by 10 to 60% of itself, and typically moves a centre by 0.1 eV, or by 0.3 for an early metal's d and 0.7 for a metal's p."}, "notes": ["Our DFT code projects the states on free atoms' orbitals, made orthogonal by Löwdin's method, and our own script averages over energy, so counts and shares are approximate.", "A shell's centre is the mean energy of the middle 80% of its filled states, over all its element's atoms, and its marks are the means around their 10% and 90% points. Its count includes its share of the bonds, so a formally empty shell has one too.", "Energies are from the valence-band top, and states are counted down to −17 eV. A shell may have gaps between its marks, so its centre is a mean and needn't be a level. Weight in a distant band can pull a mark far out, and the centre too.", "The shares of the highest filled and the lowest empty state are means over any states that are degenerate with them. Those within 0.3 eV can differ, since a flatter band nearby can outweigh that state.", "The rest of the states lies in shells that aren't named, such as most elements' outer s, or in no orbital, as between the atoms. Most metals' empty p shells aren't projected on, so their neighbours' counts and shares take in part of that weight.", "These states are calculated without spin–orbit coupling, which would split In 5p and Pb 6p.", "The remaining notes are on the crystal's structure and ground state.", "Without spin–orbit coupling, the gap in r²SCAN+rVV10 of a halide of Tl or Pb is typically about 10% too narrow.", "With spin–orbit coupling a gap in r²SCAN+rVV10 is usually too narrow, so it needn't be nearer the real one than the gap without."], "values": {"filled_shells": {"Pb 6s": {"electrons_per_atom": 2.0, "centre_eV": -5.81, "lower_mark_eV": -7.3, "upper_mark_eV": -0.3}, "Pb 6p": {"electrons_per_atom": 1.2, "centre_eV": null, "lower_mark_eV": null, "upper_mark_eV": -1.7}, "In 5s": {"electrons_per_atom": 0.8, "centre_eV": -6.34, "lower_mark_eV": -14.4, "upper_mark_eV": -4.4}, "In 5p": {"electrons_per_atom": 1.4, "centre_eV": null, "lower_mark_eV": null, "upper_mark_eV": -2.3}, "Cl 3p": {"electrons_per_atom": 5.5, "centre_eV": -1.62, "lower_mark_eV": -3.4, "upper_mark_eV": -0.6}}, "shares_within_0.3_eV_of_the_valence_band_top_percent": {"Cl 3p": 80, "Pb 6s": 17, "In 5p": 1, "the rest": 1}, "shares_within_0.3_eV_of_the_conduction_band_bottom_percent": {"In 5s": 38, "Cl 3p": 25, "Pb 6p": 25, "the rest": 12}, "shares_of_the_highest_filled_state_percent": {"Cl 3p": 80, "Pb 6s": 17, "In 5p": 1, "the rest": 1}, "shares_of_the_lowest_empty_state_percent": {"In 5s": 37, "Pb 6p": 29, "Cl 3p": 23, "the rest": 11}}, "structure": {"cell": {"a": 6.798, "c": 12.127}, "sites": [["Na", "2c", "1/3", "2/3", 0.25], ["Pb", "2b", 0, 0, 0], ["In", "2d", "2/3", "1/3", 0.25], ["Cl", "12i", 0.0232, 0.3678, 0.6302]], "relaxed_in": "r²SCAN+rVV10", "starting_structure": "a calculated one from the Alexandria database"}, "ground_state": {"method": "r²SCAN+rVV10", "program": "our DFT code", "energy_above_hull_meV_per_atom": 27, "magnetic_order": "none"}, "notes_on_the_results": {"notes": ["Part of Pb 6p lies far down, among the s bands, which pull its lower mark down to −14.1 eV, and can pull its centre too, which comes out at −4.11 eV, so neither is given as a value.", "Part of In 5p lies far down, among the s bands, which pull its lower mark down to −14.1 eV, and can pull its centre too, which comes out at −7.28 eV, so neither is given as a value."]}, "run_times": {"this_property": ["Our DFT code, r²SCAN+rVV10 single point with density of states (18 atoms, 75 k-points, 500-point k-mesh for the density of states): 31 s on 16 vCPUs (Intel Xeon)."]}}